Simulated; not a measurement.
{"step": "HCN* → CH* + N*", "face": "θ-CuAl₂(001)", "about": "Part of a network of reactions for the thermal atomic layer deposition of CuAl2 on itself. The slab was cut from the crystal at rev-vdW-DF2's lattice (a = 6.044, c = 4.870 Å), and is 7.1 Å thick, with its lowest 55% of atoms held and Al outermost. In rev-vdW-DF2 it had the lowest surface energy of 29 endings of 9 low-index faces that aren't polar, each in its smallest cell, at chemical potentials midway between those of the film's equilibria with its two neighbouring solids. In rev-vdW-DF2's tests of this slab with Cl, CO and an adatom, a finer k-mesh than the energies' moved an energy of adsorption by up to 0.07 eV (5.8%), a wider cell (where the site was the same) by 0.02 eV (1.8%), and more held layers by 0.10 eV (8.0%), where the percentages are of those energies' mean size. The film is taken to be this form of the crystal, though it may grow in another, or be amorphous.", "method": "Plane-wave PAW DFT in our DFT code. rev-vdW-DF2 made the structures and vibrations, from starts that learned potentials proposed, and r²SCAN+rVV10, optB88-vdW and RPBE are single points on those structures. optB88-vdW is close kin to rev-vdW-DF2, so their agreement shows little, and RPBE has no dispersion, so it binds large fragments too weakly. A star marks what is adsorbed. Each fragment is alone in its cell on a clean face, where a film that grows is crowded and rough. Energies are electronic, with no zero-point energy unless they say so. The slab is Al64Cu24, with its lowest 48 atoms held, in a cell of 1.46 nm² by 22.5 Å, with a dipole correction. Its k-mesh is 3×3 for structures and 3×3 for energies, which are extrapolated from a Gaussian smearing of 0.2 eV. Each energy had a search for lower electronic states. rev-vdW-DF2's also tested for a magnet, and the other methods have spin only where it found one. Wavenumbers are with the slab held still, so by the reduced mass the stretch of a bond to one of its atoms is too low, by up to about half where that atom is much the lighter. Reactants and products are each at their lowest found, and apart, from runs that aren't among those timed here. Free molecules and solids were relaxed in rev-vdW-DF2 too, in cells and meshes of their own, and each method has one cutoff for them and the slab. Atoms count as bonded within 1.22 times the sum of their covalent radii plus 0.1 Å, and hollows of different stacking aren't told apart.", "search": "The learned potential PET-MAD began 18 scans and 40 guesses with the bonds half made, and refined the lowest, which it also tried at 24 other places. Another learned potential climbed from 32 copies of the lowest tops. DFT tried 3 of the lowest paths, and a lower one may exist. Moves between sites and conformers are taken to be faster than the step. One calculator jumped between all these structures, which is the likely cause of any warning on its trajectory's energy.", "known_errors": ["Against 15 barriers of small molecules on Ru, Rh, Ir and NiAl, derived from measurements (three are those of functionals that match molecular beams, one of them RPBE), the mean absolute error was 0.41 eV (46% of the mean size) in rev-vdW-DF2, 0.50 (55%) in r²SCAN+rVV10, 0.35 (39%) in optB88-vdW and 0.16 (18%) in RPBE. On average rev-vdW-DF2 put the 7 from the gas 0.56 eV (77%) too low, the 5 splittings on the surface 0.29 eV (31%) too low and the 3 recombinations 0.28 eV (22%) too high. In rev-vdW-DF2, 29 differences between them of over 0.2 eV (0.87 on average) were 58% off, and 86% had the right sign. So rev-vdW-DF2 missed our pass mark (0.2 eV and 25%, with differences under 50% off and 85% right in sign). RPBE met it. Trends between faces are barely tested. No measured case had a halogen, a precursor or a large ligand, or was on Mo or a silicide.", "A random 162 steps were searched again on PET-MAD alone, about three times as hard and from another seed. In rev-vdW-DF2 its top was over 0.1 eV lower (about 14% of a typical barrier) in 24, and that much higher in 11. Only 10 of the lower ones were converged saddles that lead to the products, and those were at most 0.5 eV lower.", "As a test of the program alone, VASP made r²SCAN+rVV10 single points on the same structures for 1099 steps of smaller fragments without spin. Its barriers differed from our DFT code's by a mean 0.004 eV (0.6% of their mean size), and by at most 0.03."], "outcome": "The top is a saddle that was converged on DFT's forces, with a negative curvature along its mode. DFT relaxations from its two sides gave the structures before and after it. Those could stop at 0.05 eV/Å, so either may be a shelf and no true minimum.", "top_above_the_reactants_eV": {"rev-vdW-DF2": 0.98, "r²SCAN+rVV10": 0.95, "optB88-vdW": 0.95, "RPBE": 1.0, "range": "0.05 eV, 5% of their mean size (0.03 eV without RPBE)"}, "top_above_the_free_molecule_eV": {"rev-vdW-DF2": -0.73, "r²SCAN+rVV10": -0.76, "optB88-vdW": -0.9, "RPBE": -0.1, "range": "0.80 eV, 129% of their mean size (0.17 eV without RPBE)", "signs": "agree"}, "reaction_energy_eV": {"rev-vdW-DF2": -1.43, "r²SCAN+rVV10": -1.69, "optB88-vdW": -1.47, "RPBE": -1.46, "range": "0.26 eV, 17% of their mean size (0.26 eV without RPBE)", "signs": "agree"}, "rates": {"about": "By transition-state theory, at kT/h over the highest in free energy of the top and the two sides, with no tunnelling, diffusion or count of equivalent paths. Where two fragments meet, a constant is per site, and is to be multiplied by both coverages. The adsorbate's atoms vibrate harmonically on a rigid slab, with imaginary modes and those under 50 cm⁻¹ raised to that, which understates the entropy of what is loosely bound.", "°C": [200, 300, 400], "forward": {"rev-vdW-DF2_zero_point_change_to_the_top_eV": -0.06, "rev-vdW-DF2_prefactor_over_the_top_at_300_°C_per_s": "9.0e+12", "log10_rate_constant_per_s": {"rev-vdW-DF2": [3.1, 4.9, 6.2], "r²SCAN+rVV10": [3.4, 5.1, 6.4], "optB88-vdW": [3.5, 5.2, 6.4], "RPBE": [2.9, 4.7, 6.0], "range": [0.6, 0.5, 0.4], "range_without_RPBE": [0.4, 0.3, 0.2]}}, "backward": {"rev-vdW-DF2_zero_point_change_to_the_top_eV": -0.04, "rev-vdW-DF2_prefactor_over_the_top_at_300_°C_per_s": "1.2e+13", "log10_rate_constant_per_s": {"rev-vdW-DF2": [-12.1, -7.7, -4.6], "r²SCAN+rVV10": [-14.7, -9.8, -6.3], "optB88-vdW": [-12.3, -7.8, -4.7], "RPBE": [-12.8, -8.2, -5.0], "range": [2.6, 2.1, 1.7], "range_without_RPBE": [2.6, 2.1, 1.7]}}, "from_the_gas": {"about": "Of an ideal gas that is trapped at every collision, and then either leaves or takes this step, on 15 sites a nm².", "collisions_per_site_and_s_at_10_Pa": [16000.0, 14000.0, 13000.0], "log10_chance_per_collision": {"rev-vdW-DF2": [0.0, 0.0, 0.0], "r²SCAN+rVV10": [0.0, 0.0, 0.0], "optB88-vdW": [0.0, 0.0, 0.0], "RPBE": [-2.9, -3.1, -3.2], "range": [2.9, 3.1, 3.2], "range_without_RPBE": [0.0, 0.0, 0.0]}}}, "in_rev-vdW-DF2": {"apart": {"HCN*": "C to 2 Al; N to 2 Al", "CH*": "C to 3 Al", "N*": "N to 3 Al"}, "along_the_path": {"before": {"eV_against_the_top_on_the_structures_mesh": -0.98, "parting_C1–N3_Å": 1.46, "bonded": "C to 2 Al; N to 2 Al"}, "top": {"eV_against_the_top_on_the_structures_mesh": 0.0, "parting_C1–N3_Å": 2.21, "bonded": "C to 2 Al; N to 3 Al"}, "after": {"eV_against_the_top_on_the_structures_mesh": -1.55, "parting_C1–N3_Å": 3.25, "bonded": "C to 2 Al and 1 Cu; N to 3 Al"}}, "at_the_top": {"bonds_to_the_slab_Å": {"C1–Al(s)": [1.94, 1.98], "N3–Al(s)": [1.82, 1.92, 1.92]}, "own_bonds_Å": {"C1–H2": 1.1}, "bader_charge_e": -3.25, "bader_charges_e": {"C1": -1.27, "H2": 0.06, "N3": -2.03}, "work_function_eV": {"clean": 4.06, "with_it": 4.13}, "largest_move_of_a_slab_atom_Å": 0.6, "wavenumbers_cm-1": "305i 315 389 456 506 607 648 736 3017", "structure_Å": "C1 0.00 0.00 1.51; H2 -0.15 -0.18 2.58; N3 2.06 -0.63 1.02; Al(s) -0.46 1.57 0.38; Al(s) 0.48 -1.34 0.18; Al(s) 2.63 0.90 0.21; Al(s) 3.19 -2.02 0.34"}}, "notes": ["No barrier was sought between the gas and its adsorbed state."], "doubts": ["Some of these results are doubtful; see the notes after them."], "notes_on_the_results": {"doubts": ["HCN* moves distant atoms of the slab by up to 0.57 Å, so its energy may include a change of the face itself."]}, "run_times": ["a search for a fragment's poses with the learned potential PET-MAD (91 atoms): 179 s on 16 vCPUs (AMD EPYC).", "a search for a step's saddles with the learned potential PET-MAD (91 atoms): 840 s on 16 vCPUs (AMD EPYC).", "rev-vdW-DF2 search for a saddle and its ends in our DFT code, with the learned potential PET-MAD choosing the steps, 2 runs (91 atoms): 935 to 1,036 s each on 16 vCPUs (AMD EPYC).", "rev-vdW-DF2 relaxation of a slab in our DFT code (88 atoms): 45 s on 16 vCPUs (AMD EPYC).", "rev-vdW-DF2 single point on a slab in our DFT code, with a search for lower electronic states, 3 runs (88 to 91 atoms): 23 to 324 s each on 16 vCPUs (AMD EPYC).", "r²SCAN+rVV10 single point on a slab in our DFT code, with a search for lower electronic states, 2 runs (88 to 91 atoms): 96 to 208 s each on 16 vCPUs (AMD EPYC).", "optB88-vdW single point on a slab in our DFT code, with a search for lower electronic states, 2 runs (88 to 91 atoms): 29 to 46 s each on 16 vCPUs (AMD EPYC).", "RPBE single point on a slab in our DFT code, with a search for lower electronic states, 2 runs (88 to 91 atoms): 28 to 41 s each on 16 vCPUs (AMD EPYC).", "searches for saddles and their ends with a learned potential, and not DFT (91 atoms): 16 s on one shared H100.", "rev-vdW-DF2 force constants of an adsorbate by finite differences in our DFT code (91 atoms): 527 s on 16 vCPUs (AMD EPYC)."]}